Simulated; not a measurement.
{"formula": "CoC4H2O4·3H2O", "space_group": "P-1", "property": "a calculation that gave no result", "of": {"calculation": "the peeling of one layer"}, "method": {"name": "the peeling of one layer, for the crystal as relaxed in r²SCAN+U+rVV10 (U = 2.3 eV on Co)", "program": "The DFT code for the ground state"}, "notes": ["Those differ slightly, which adds to the error of any difference between the runs, and can by itself fail a check.", "The remaining notes are on the crystal's structure and ground state.", "In our tests on oxides, the gap in r²SCAN with a U missed measured ones by 0.5 eV on average, and was about as often too wide as too narrow.", "r²SCAN+U+rVV10 can choose the wrong magnetic order, or give one to a crystal that really has none."], "caution": "The crystal's structure or ground state is in some doubt; see the notes after the results.", "structure": {"cell": {"a": 6.704, "b": 7.544, "c": 7.995, "alpha": 102.55, "beta": 111.5, "gamma": 91.69}, "sites": [["Co", "1a", 0, 0, 0], ["Co", "1e", 0.5, 0.5, 0], ["H", "2i", 0.0164, 0.4145, 0.2456], ["H", "2i", 0.2763, 0.8305, 0.828], ["H", "2i", 0.2579, 0.2238, 0.33], ["H", "2i", 0.2816, 0.7769, 0.5027], ["H", "2i", 0.3122, 0.0413, 0.8519], ["H", "2i", 0.2952, 0.2592, 0.1572], ["H", "2i", 0.3654, 0.7919, 0.1674], ["H", "2i", 0.41, 0.2599, 0.7103], ["C", "2i", 0.013, 0.3381, 0.8559], ["C", "2i", 0.0808, 0.5574, 0.2855], ["C", "2i", 0.2242, 0.6318, 0.4565], ["C", "2i", 0.2995, 0.5203, 0.595], ["O", "2i", 0.0989, 0.8004, 0.1461], ["O", "2i", 0.2011, 0.3952, 0.9767], ["O", "2i", 0.2116, 0.9434, 0.8491], ["O", "2i", 0.2593, 0.1621, 0.2082], ["O", "2i", 0.2897, 0.3496, 0.5402], ["O", "2i", 0.3686, 0.6056, 0.7652], ["O", "2i", 0.4926, 0.2359, 0.8339]], "relaxed_in": "r²SCAN+U+rVV10 (U = 2.3 eV on Co)", "starting_structure": "a measured one from the Crystallography Open Database"}, "ground_state": {"method": "r²SCAN+U+rVV10", "program": "dft", "energy_above_hull_meV_per_atom": 110, "magnetic_order": "ferromagnetic", "kind_of_order_is_decided_in_this_method": false}, "notes_on_the_results": {"notes": ["One of the crystal's layers was to be taken out into vacuum, but its electrons with a U went into other orbitals than they fill in the crystal.", "The remaining notes are on the crystal's structure and ground state.", "The magnetic order is undecided, since the lowest states are too close to rank with confidence."]}, "run_times": {"this_calculation": ["r²SCAN+U+rVV10 single point, 2 runs (40 atoms, spin-polarised): 19 s (54 k-points) and 49 s (9 k-points, cell with vacuum) on 16 vCPUs (AMD EPYC).", "r²SCAN+U+rVV10 relaxation in a fixed cell (40 atoms, 9 k-points, spin-polarised, cell with vacuum, 23 steps): 4.2 min on 16 vCPUs (AMD EPYC).", "r²SCAN+U+rVV10 relaxation in a fixed cell (40 atoms, 9 k-points, spin-polarised, cell with vacuum, 22 steps): 44 min on 32 vCPUs (AMD EPYC).", "Together these used 25 vCPU-hours."]}}